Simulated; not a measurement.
{"step": "cyclo[CH(SiCl2)CHCHCHCH]* → cyclo[CH(SiCl)CHCHCHCH]* + Cl*", "face": "C54-TiSi₂(131)", "about": "Part of a network of reactions for the thermal atomic layer deposition of TiSi2 on itself. The slab was cut from the crystal at rev-vdW-DF2's lattice (a = 4.805, b = 8.267, c = 8.541 Å), and is 7.5 Å thick, with its lowest 50% of atoms held and Si and Ti outermost. In rev-vdW-DF2 its surface energy is 10% above that of the lowest face that was tried, (111), at chemical potentials midway between those of the film's equilibria with its two neighbouring solids. In rev-vdW-DF2's tests of this slab with Cl, CO and an adatom, a finer k-mesh than the energies' moved an energy of adsorption by up to 0.01 eV (0.8%), a wider cell (where the site was the same) by 0.008 eV (0.5%), and more held layers by 0.01 eV (0.7%), where the percentages are of those energies' mean size. By rev-vdW-DF2's static energies this ending would take up more Si even at the film's Si-poor limit, so a lone fragment here binds to a face that would probably be partly covered. The film is taken to be this form of the crystal, though it may grow in another, or be amorphous.", "method": "Plane-wave PAW DFT in our DFT code. rev-vdW-DF2 made the structures and vibrations, from starts that learned potentials proposed, and r²SCAN+rVV10, optB88-vdW and RPBE are single points on those structures. optB88-vdW is close kin to rev-vdW-DF2, so their agreement shows little, and RPBE has no dispersion, so it binds large fragments too weakly. A star marks what is adsorbed. Each fragment is alone in its cell on a clean face, where a film that grows is crowded and rough. Energies are electronic, with no zero-point energy unless they say so. The slab is Ti24Si48, with its lowest 36 atoms held, in a cell of 1.11 nm² by 25 Å, with a dipole correction. Its k-mesh is 2×2 shifted for structures and 3×3 shifted for energies, which are extrapolated from a Gaussian smearing of 0.2 eV. Each energy had a search for lower electronic states. rev-vdW-DF2's also tested for a magnet, and the other methods have spin only where it found one. Wavenumbers are with the slab held still, so by the reduced mass the stretch of a bond to one of its atoms is too low, by up to about half where that atom is much the lighter. Reactants and products are each at their lowest found, and apart, from runs that aren't among those timed here. Atoms count as bonded within 1.22 times the sum of their covalent radii plus 0.1 Å, and hollows of different stacking aren't told apart.", "search": "The learned potential PET-MAD began 18 scans and 40 guesses with the bonds half made, and refined the lowest, which it also tried at 24 other places. Another learned potential climbed from 32 copies of the lowest tops. DFT tried 3 of the lowest paths, and a lower one may exist. Moves between sites and conformers are taken to be faster than the step. One calculator jumped between all these structures, which is the likely cause of any warning on its trajectory's energy.", "known_errors": ["Against 15 barriers of small molecules on Ru, Rh, Ir and NiAl, derived from measurements (three are those of functionals that match molecular beams, one of them RPBE), the mean absolute error was 0.41 eV (46% of the mean size) in rev-vdW-DF2, 0.50 (55%) in r²SCAN+rVV10, 0.35 (39%) in optB88-vdW and 0.16 (18%) in RPBE. On average rev-vdW-DF2 put the 7 from the gas 0.56 eV (77%) too low, the 5 splittings on the surface 0.29 eV (31%) too low and the 3 recombinations 0.28 eV (22%) too high. In rev-vdW-DF2, 29 differences between them of over 0.2 eV (0.87 on average) were 58% off, and 86% had the right sign. So rev-vdW-DF2 missed our pass mark (0.2 eV and 25%, with differences under 50% off and 85% right in sign). RPBE met it. Trends between faces are barely tested. No measured case had a halogen, a precursor or a large ligand, or was on Mo or a silicide.", "A random 162 steps were searched again on PET-MAD alone, about three times as hard and from another seed. In rev-vdW-DF2 its top was over 0.1 eV lower (about 14% of a typical barrier) in 24, and that much higher in 11. Only 10 of the lower ones were converged saddles that lead to the products, and those were at most 0.5 eV lower.", "As a test of the program alone, VASP made r²SCAN+rVV10 single points on the same structures for 1099 steps of smaller fragments without spin. Its barriers differed from our DFT code's by a mean 0.004 eV (0.6% of their mean size), and by at most 0.03."], "outcome": "The top is a saddle that was converged on DFT's forces, with a negative curvature along its mode. DFT relaxations from its two sides gave the structures before and after it. Those could stop at 0.05 eV/Å, so either may be a shelf and no true minimum.", "top_above_the_reactants_eV": {"rev-vdW-DF2": 0.13, "r²SCAN+rVV10": 0.18, "optB88-vdW": 0.12, "RPBE": 0.11, "range": "0.07 eV, 52% of their mean size (0.06 eV without RPBE)"}, "reaction_energy_eV": {"rev-vdW-DF2": -0.51, "r²SCAN+rVV10": -0.5, "optB88-vdW": -0.5, "RPBE": -0.49, "range": "0.02 eV, 4% of their mean size (0.01 eV without RPBE)", "signs": "agree"}, "rates": {"about": "By transition-state theory, at kT/h over the highest in free energy of the top and the two sides, with no tunnelling, diffusion or count of equivalent paths. Where two fragments meet, a constant is per site, and is to be multiplied by both coverages. The adsorbate's atoms vibrate harmonically on a rigid slab, with imaginary modes and those under 50 cm⁻¹ raised to that, which understates the entropy of what is loosely bound.", "°C": [200, 300, 400], "forward": {"rev-vdW-DF2_zero_point_change_to_the_top_eV": -0.02, "rev-vdW-DF2_prefactor_over_the_top_at_300_°C_per_s": "6.4e+12", "log10_rate_constant_per_s": {"rev-vdW-DF2": [11.6, 11.8, 12.0], "r²SCAN+rVV10": [11.1, 11.4, 11.6], "optB88-vdW": [11.7, 11.9, 12.1], "RPBE": [11.8, 12.0, 12.1], "range": [0.7, 0.6, 0.5], "range_without_RPBE": [0.6, 0.5, 0.5]}}, "backward": {"rev-vdW-DF2_zero_point_change_to_the_top_eV": 0.0, "rev-vdW-DF2_prefactor_over_the_top_at_300_°C_per_s": "2.8e+12", "log10_rate_constant_per_s": {"rev-vdW-DF2": [5.7, 6.9, 7.7], "r²SCAN+rVV10": [5.3, 6.6, 7.4], "optB88-vdW": [5.9, 7.0, 7.8], "RPBE": [6.1, 7.2, 8.0], "range": [0.8, 0.6, 0.6], "range_without_RPBE": [0.6, 0.4, 0.4]}}}, "in_rev-vdW-DF2": {"apart": {"cyclo[CH(SiCl2)CHCHCHCH]*": "Si to 1 Si and 2 Ti; Cl to 1 Ti; C to 1 Si; C to 2 Ti; C to 1 Ti", "Cl*": "Cl to 1 Ti", "cyclo[CH(SiCl)CHCHCHCH]*": "Cl to 1 Ti; Si to 2 Si and 2 Ti; C to 1 Si; C to 2 Ti; C to 1 Ti (×2)"}, "along_the_path": {"before": {"eV_against_the_top_on_the_structures_mesh": -0.13, "parting_Si2–Cl3_Å": 2.36, "bonded": "Si to 1 Si and 2 Ti; Cl to 1 Ti; C to 1 Si; C to 2 Ti; C to 1 Ti"}, "top": {"eV_against_the_top_on_the_structures_mesh": 0.0, "parting_Si2–Cl3_Å": 3.51, "bonded": "Si to 2 Si and 1 Ti; Cl to 1 Ti; C to 1 Si and 1 Ti; C to 2 Ti; C to 1 Ti"}, "after": {"eV_against_the_top_on_the_structures_mesh": 0.0, "parting_Si2–Cl3_Å": 3.84, "bonded": "Si to 2 Si and 1 Ti; Cl to 1 Ti; C to 1 Si and 1 Ti; C to 2 Ti; C to 1 Ti"}}, "at_the_top": {"bonds_to_the_slab_Å": {"Si2–Ti(s)": [2.42], "Si2–Si(s)": [2.74, 2.87], "Cl3–Ti(s)": [2.26], "C6–Si(s)": [2.05], "C6–Ti(s)": [2.59], "C8–Ti(s)": [2.42, 2.43], "C10–Ti(s)": [2.24]}, "own_bonds_Å": {"Cl1–Si2": 2.1, "Si2–C4": 1.94, "C4–C6": 1.56, "C6–C8": 1.53, "C8–C10": 1.46, "C4–C12": 1.51, "C10–C12": 1.39}, "bader_charge_e": -1.7, "bader_charges_e": {"Cl1": -0.75, "Si2": 1.17, "Cl3": -0.62, "C4": -0.59, "C6": -0.56, "C8": -0.34, "C10": -0.2, "C12": -0.09}, "work_function_eV": {"clean": 4.38, "with_it": 4.63}, "d_band_centre_of_the_bonded_atoms_when_clean_eV": 1.09, "largest_move_of_a_slab_atom_Å": 0.25, "wavenumbers_cm-1": "26 59 70 77 87 134 149 179 222 260 284 290 322 410 502 538 621 685 726 779 787 859 861 891 957 981 1013 1050 1073 1118 1189 1220 1310 1430 2869 2990 3023 3037 3115", "structure_Å": "Cl1 0.00 0.00 3.34; Si2 -1.28 -0.05 1.68; Cl3 -1.91 3.33 2.38; C4 -2.99 -0.60 2.42; H5 -2.82 -0.89 3.48; C6 -3.50 -1.83 1.60; H7 -3.02 -2.77 1.91; C8 -5.02 -1.77 1.65; H9 -5.61 -2.63 1.99; C10 -5.34 -0.45 2.18; H11 -6.36 -0.10 2.39; C12 -4.20 0.30 2.39; H13 -4.19 1.33 2.77; Ti(s) -0.91 0.25 -0.69; Si(s) -0.34 -2.24 0.08; Si(s) -2.96 -1.07 -0.23; Ti(s) -1.88 3.25 0.12; Ti(s) -4.63 -2.90 -0.47; Ti(s) -5.52 -0.08 -0.01"}}, "doubts": ["Some of these results are doubtful; see the notes after them."], "notes_on_the_results": {"doubts": ["On a rigid slab the saddle has no imaginary mode, so its lowest one is left out of the rates."]}, "run_times": ["a search for a fragment's poses with the learned potential PET-MAD (85 atoms): 680 s on 16 vCPUs (Intel Xeon).", "a search for a step's saddles with the learned potential PET-MAD (85 atoms): 714 s on 16 vCPUs (Intel Xeon).", "rev-vdW-DF2 search for a saddle and its ends in our DFT code, with the learned potential PET-MAD choosing the steps, 2 runs (85 atoms): 255 to 659 s each on 16 vCPUs (AMD EPYC, Intel Xeon).", "rev-vdW-DF2 relaxation of a slab in our DFT code (72 atoms): 31 s on 16 vCPUs (AMD EPYC).", "rev-vdW-DF2 single point on a slab in our DFT code, with a search for lower electronic states, 3 runs (72 to 85 atoms): 14 to 413 s each on 16 vCPUs (AMD EPYC, Intel Xeon).", "r²SCAN+rVV10 single point on a slab in our DFT code, with a search for lower electronic states, 2 runs (72 to 85 atoms): 99 to 104 s each on 16 vCPUs (AMD EPYC).", "optB88-vdW single point on a slab in our DFT code, with a search for lower electronic states, 2 runs (72 to 85 atoms): 31 to 41 s each on 16 vCPUs (AMD EPYC).", "RPBE single point on a slab in our DFT code, with a search for lower electronic states, 2 runs (72 to 85 atoms): 31 to 40 s each on 16 vCPUs (AMD EPYC, Intel Xeon).", "searches for saddles and their ends with a learned potential, and not DFT (85 atoms): 25 s on one shared H100.", "rev-vdW-DF2 force constants of an adsorbate by finite differences in our DFT code, 3 runs (85 atoms): 222 to 552 s each on 16 vCPUs (AMD EPYC, Intel Xeon)."]}